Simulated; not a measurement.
{"formula": "Sn(IO3)4", "space_group": "P-1", "property": "phonon spectrum", "method": {"name": "harmonic phonons by finite displacements in r²SCAN+rVV10", "program": "The DFT code for the forces and phonopy 4.13 for the interpolation, with our own scripts for the force constants and sums", "known_error": "In our tests of r²SCAN on insulators without moments, the highest optical frequency at Γ, without any longitudinal shift, was typically 1.3% from the measured one (91 crystals) and the entropy at 298 K 1.2% (62), with nine in ten within about 6 and 4%, but one soft polar mode was 30% too low."}, "notes": ["The force constants are from frozen waves at 8 distinct wavevectors, on a superlattice that is at least 10 Å across.", "The LO–TO splitting is from Born charges and ε∞ found by perturbation theory with r²SCAN.", "The optical frequencies at Γ are without the shift of the longitudinal modes.", "The sums over the modes are given whether or not the crystal survives to each temperature, and leave out anharmonicity and thermal expansion.", "An instability between the calculated wavevectors could be missed, as could a weak one to a uniform strain.", "The Debye temperature is that of a Debye spectrum with the same mean frequency, and can lie far from the usual one, which rests on the sound waves.", "Wavevectors q are in the reciprocal axes of the conventional cell.", "The values leave out spin–orbit coupling.", "The remaining notes are on the crystal's structure and ground state.", "The gap in r²SCAN+rVV10 is typically 20 to 30% too narrow, by our tests."], "caution": "Some of these results are doubtful; see the notes after them.", "structure": {"cell": {"a": 5.054, "b": 6.196, "c": 8.338, "alpha": 88.43, "beta": 88.81, "gamma": 89.26}, "sites": [["Sn", "1a", 0, 0, 0], ["I", "2i", 0.0142, 0.2946, 0.6544], ["I", "2i", 0.4969, 0.2293, 0.2598], ["O", "2i", 0.1435, 0.2515, 0.8605], ["O", "2i", 0.1585, 0.563, 0.6209], ["O", "2i", 0.2143, 0.0563, 0.2], ["O", "2i", 0.2672, 0.1377, 0.5533], ["O", "2i", 0.3057, 0.7996, 0.9261], ["O", "2i", 0.3479, 0.4818, 0.2094]], "relaxed_in": "r²SCAN+rVV10", "starting_structure": "a measured one from the Crystallography Open Database"}, "values": {"has_imaginary_modes": false, "highest_frequency_cm-1": 882, "optical_frequencies_at_gamma_cm-1": [47, 70, 80, 84, 92, 93, 105, 116, 124, 124, 134, 158, 169, 179, 184, 187, 205, 209, 237, 250, 256, 262, 293, 301, 301, 320, 328, 336, 353, 360, 375, 390, 431, 439, 486, 505, 629, 641, 672, 695, 699, 727, 753, 771, 794, 822, 851, 856], "highest_longitudinal_frequency_at_gamma_cm-1": 881, "frequencies_at_zone_boundary_cm-1": {"q = (0, 0, 1/2)": [38, 45, 48, 61, 65, 76, 76, 93, 94, 97, 112, 118, 131, 139, 153, 170, 173, 185, 194, 206, 220, 230, 243, 263, 273, 292, 303, 315, 319, 339, 343, 354, 366, 376, 393, 431, 456, 485, 505, 621, 653, 664, 713, 723, 730, 772, 784, 812, 823, 853, 856], "q = (0, 1/2, 0)": [39, 58, 65, 66, 67, 79, 80, 91, 91, 95, 101, 129, 133, 136, 149, 165, 166, 177, 185, 191, 224, 237, 249, 262, 274, 287, 301, 312, 322, 329, 338, 340, 358, 381, 397, 424, 443, 489, 518, 653, 669, 670, 698, 722, 727, 765, 789, 796, 835, 857, 871], "q = (0, 1/2, 1/2)": [39, 49, 58, 61, 75, 79, 86, 91, 97, 99, 107, 109, 134, 141, 144, 166, 176, 190, 191, 194, 201, 252, 253, 258, 260, 295, 310, 311, 327, 327, 334, 343, 347, 384, 388, 424, 443, 491, 518, 647, 666, 683, 705, 720, 734, 746, 778, 814, 830, 862, 865], "q = (1/2, 1/2, 0)": [43, 57, 73, 75, 80, 82, 85, 98, 107, 112, 113, 126, 127, 137, 158, 159, 164, 189, 190, 197, 215, 226, 239, 258, 269, 292, 310, 312, 321, 327, 342, 348, 366, 380, 400, 425, 441, 483, 508, 617, 651, 697, 699, 720, 729, 775, 779, 791, 819, 851, 868], "q = (1/2, 0, 0)": [48, 52, 64, 65, 83, 85, 88, 97, 103, 106, 109, 113, 130, 145, 160, 168, 176, 191, 192, 197, 201, 232, 248, 252, 270, 289, 311, 319, 322, 331, 338, 350, 356, 370, 390, 419, 446, 491, 519, 658, 664, 682, 702, 713, 734, 746, 774, 818, 827, 853, 860], "q = (1/2, 0, 1/2)": [48, 54, 63, 75, 79, 82, 87, 94, 101, 109, 113, 121, 123, 152, 158, 163, 168, 178, 186, 191, 221, 228, 242, 262, 264, 288, 311, 314, 325, 332, 339, 341, 362, 368, 400, 421, 448, 493, 516, 646, 668, 689, 701, 711, 716, 768, 777, 800, 836, 853, 857], "q = (1/2, 1/2, 1/2)": [49, 50, 58, 66, 68, 72, 95, 100, 102, 117, 121, 125, 130, 145, 155, 162, 169, 182, 194, 198, 205, 231, 250, 251, 267, 292, 296, 315, 327, 332, 335, 353, 358, 377, 401, 426, 441, 486, 508, 640, 641, 673, 693, 737, 748, 749, 774, 801, 818, 853, 865]}, "dispersion_cm-1": {"(ζ, 0, 0)": {"ζ = 0": [0, 0, 0, 47, 70, 80, 84, 92, 93, 109, 116, 124, 129, 134, 158, 177, 181, 187, 188, 207, 209, 237, 250, 262, 277, 297, 301, 317, 320, 336, 337, 353, 360, 375, 393, 431, 439, 486, 518, 629, 656, 672, 696, 699, 743, 771, 792, 817, 822, 856, 861], "ζ = 1/4*": [27, 43, 56, 60, 69, 78, 84, 92, 95, 111, 114, 120, 131, 134, 159, 172, 178, 188, 194, 203, 206, 236, 245, 265, 272, 294, 302, 317, 321, 332, 340, 350, 359, 375, 386, 428, 442, 490, 519, 644, 661, 683, 683, 711, 736, 769, 776, 817, 827, 854, 861], "ζ = 1/2": [48, 52, 64, 65, 83, 85, 88, 97, 103, 106, 109, 113, 130, 145, 160, 168, 176, 191, 192, 197, 201, 232, 248, 252, 270, 289, 311, 319, 322, 331, 338, 350, 356, 370, 390, 419, 446, 491, 519, 658, 664, 682, 702, 713, 734, 746, 774, 818, 827, 853, 860]}, "(0, ζ, 0)": {"ζ = 0": [0, 0, 0, 47, 70, 80, 85, 92, 95, 108, 116, 124, 124, 137, 158, 171, 181, 186, 187, 209, 212, 237, 250, 256, 267, 293, 301, 303, 320, 336, 344, 355, 360, 375, 390, 431, 442, 486, 513, 629, 672, 684, 699, 708, 734, 771, 791, 799, 822, 856, 873], "ζ = 1/4*": [27, 35, 44, 58, 72, 76, 88, 90, 94, 100, 106, 116, 138, 144, 153, 166, 172, 177, 189, 200, 220, 239, 248, 260, 270, 292, 302, 305, 320, 333, 339, 347, 362, 379, 392, 427, 443, 488, 516, 640, 667, 686, 694, 715, 732, 768, 790, 797, 830, 856, 872], "ζ = 1/2": [39, 58, 65, 66, 67, 79, 80, 91, 91, 95, 101, 129, 133, 136, 149, 165, 166, 177, 185, 191, 224, 237, 249, 262, 274, 287, 301, 312, 322, 329, 338, 340, 358, 381, 397, 424, 443, 489, 518, 653, 669, 670, 698, 722, 727, 765, 789, 796, 835, 857, 871]}, "(0, 0, ζ)": {"ζ = 0": [0, 0, 0, 47, 70, 80, 84, 92, 94, 107, 116, 124, 125, 139, 158, 169, 182, 185, 187, 209, 219, 237, 250, 256, 269, 293, 301, 313, 320, 336, 348, 357, 360, 375, 393, 431, 457, 486, 505, 629, 643, 672, 699, 719, 741, 771, 785, 814, 822, 853, 856], "ζ = 1/4*": [21, 26, 40, 52, 73, 76, 79, 92, 93, 104, 112, 117, 133, 141, 155, 169, 176, 184, 192, 208, 219, 234, 246, 260, 271, 292, 303, 314, 320, 337, 346, 356, 364, 376, 393, 431, 456, 485, 505, 625, 647, 670, 704, 721, 737, 771, 784, 813, 823, 853, 856], "ζ = 1/2": [38, 45, 48, 61, 65, 76, 76, 93, 94, 97, 112, 118, 131, 139, 153, 170, 173, 185, 194, 206, 220, 230, 243, 263, 273, 292, 303, 315, 319, 339, 343, 354, 366, 376, 393, 431, 456, 485, 505, 621, 653, 664, 713, 723, 730, 772, 784, 812, 823, 853, 856]}}, "density_of_states": {"bin_width_cm-1": 50, "percent_of_modes": [3, 14, 11, 10, 6, 7, 11, 6, 4, 2, 2, 0, 2, 5, 5, 4, 3, 4]}, "mean_frequency_cm-1": 349, "mean_frequency_by_element_cm-1": {"Sn": 200, "I": 196, "O": 413}, "debye_temperature_of_the_mean_frequency_K": 670, "widest_gap_cm-1": 93, "branch_groups": [{"branches": 35, "range_cm-1": [0, 401], "kinetic_energy_percent": {"O": 62, "I": 30}}, {"branches": 2, "range_cm-1": [419, 464], "kinetic_energy_percent": {"O": 83, "I": 11}}, {"branches": 1, "range_cm-1": [483, 493], "kinetic_energy_percent": {"O": 93}}, {"branches": 1, "range_cm-1": [505, 524], "kinetic_energy_percent": {"O": 82, "Sn": 11}}, {"branches": 10, "range_cm-1": [617, 841], "kinetic_energy_percent": {"O": 91}}, {"branches": 2, "range_cm-1": [850, 882], "kinetic_energy_percent": {"O": 90, "I": 10}}], "zero_point_energy_meV_per_atom": 64.9, "vibrational_free_energy_meV_per_atom": {"50 K": 64, "100 K": 62, "200 K": 49, "298 K": 29, "600 K": -70, "1000 K": -256}, "vibrational_entropy_J_per_K_mol_atoms": {"50 K": 2.7, "100 K": 7.6, "200 K": 16.4, "298 K": 23.4, "600 K": 38.3, "1000 K": 50.4}, "isochoric_heat_capacity_J_per_K_mol_atoms": {"50 K": 4.7, "100 K": 9.7, "200 K": 15.8, "298 K": 19.1, "600 K": 23.0, "1000 K": 24.2}, "isochoric_specific_heat_at_298_K_J_per_g_K": 0.397, "mean_on_site_force_constant_N_per_m": {"Sn": 403, "I": 580, "O": 220}, "rms_displacement_along_one_axis_at_298_K_Å": null, "rms_displacement_along_one_axis_at_0_K_Å": null, "rms_displacement_by_axis_at_298_K_Å": null}, "ground_state": {"method": "r²SCAN+rVV10", "program": "dft", "energy_above_hull_meV_per_atom": 4, "magnetic_order": "none"}, "notes_on_the_results": {"notes": ["No mode is imaginary at the wavevectors that were calculated. Between them the interpolation dips to 25i cm⁻¹ in a few modes, which is probably its own error. Calculated directly at q = (1/5, 1/5, 1/5), where it gave 25i, the lowest mode is 23 cm⁻¹.", "The zone's boundary is listed only where a wave doubles the cell. The softest mode there has 57% of its kinetic energy on I, 21% on O and 21% on Sn, and moves the atoms mostly along b.", "The displacements are unsettled and may be far off, and the sums at 50 to 200 K are less sure than the rest, since they rest on the longest waves, which the interpolation makes too soft.", "The dispersion's lines are in the reciprocal axes of the conventional cell, and run from Γ up to the wave that doubles the primitive cell. A point with * is interpolated, which is least sure for the lowest branches, and can make a real mode imaginary. At ζ = 0 the longitudinal modes have their shift for that direction. Here the interpolation may well make the lowest modes too soft."]}, "run_times": {"this_property": ["r²SCAN+rVV10 single point, 271 runs: from 10 s (17 atoms, 96 k-points) to 67 s (85 atoms, 18 k-points) on 16 vCPUs (AMD EPYC), summing to 2.0 h.", "r²SCAN DFPT permittivity and Born charges with their ground state (17 atoms, 36 k-points, further k-points of its own for the field's response): 21 s on 16 vCPUs (AMD EPYC).", "phonopy, phonon spectrum and thermal properties from given force constants (17 atoms): 8 s on 4 vCPUs (AMD EPYC).", "phonopy, phonon density of states from given force constants (17 atoms): 4 s on 4 vCPUs (AMD EPYC).", "phonopy, phonon dispersion from given force constants (17 atoms): 2 s on 4 vCPUs (AMD EPYC).", "Together these used 32 vCPU-hours."]}}